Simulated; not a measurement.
{"material": "amorphous Hf₄₂Ti₂₄Si₁₉Al₁₅ oxide", "nominal_atomic_percent": {"Al": 5.13, "Hf": 14.36, "O": 65.81, "Si": 6.5, "Ti": 8.21}, "how_its_cells_were_made": "The learned potential PET-MAD-S 1.6 cooled 6 melts of about 99 atoms (starting temperature 3800 to 4200 K) at 83 to 93 K/ps, with its pressure corrected to DFT's, to 45% of their starting temperature, and then to 300 K in a few ps. VASP, in r²SCAN+rVV10 without spin, then relaxed each glass's atoms and volume at 0 K. Springs kept the hot anions from pairing. So fast a quench leaves more disorder than a real glass has, and the composition may really crystallise or unmix.", "cell": "Number 6 of 6. One cell's values scatter about the glass's.", "atoms_in_the_cell": {"Al": 4, "Hf": 14, "O": 66, "Si": 7, "Ti": 9}, "structure": {"method": "A learned potential's quench, last relaxed in r²SCAN+rVV10 by our DFT code.", "cubic_cell_side_angstrom": 10.728, "positions_angstrom": {"Al": [[6.81, 2.29, 5.73], [6.05, 7.21, 2.24], [2.55, 6.38, 8.39], [2.36, 7.9, 2.98]], "Hf": [[0.72, 3.3, 1.94], [6.68, 4.25, 3.42], [7.16, 6.86, 10.0], [10.6, 7.05, 9.76], [9.27, 0.74, 1.08], [8.78, 3.92, 10.67], [2.67, 9.19, 5.88], [2.31, 10.36, 1.17], [4.15, 4.26, 6.2], [3.16, 1.39, 8.29], [0.89, 3.43, 9.09], [6.01, 3.28, 9.09], [5.1, 10.26, 10.15], [9.14, 6.55, 5.22]], "O": [[8.84, 7.77, 9.0], [6.15, 7.17, 8.3], [5.86, 8.74, 3.03], [7.3, 0.86, 1.56], [10.27, 2.51, 0.19], [0.7, 9.31, 5.72], [0.92, 5.77, 8.57], [2.84, 3.65, 1.93], [2.9, 7.75, 7.34], [7.51, 2.93, 7.27], [4.67, 2.81, 7.64], [2.97, 8.12, 1.3], [0.99, 1.34, 8.71], [5.29, 1.61, 10.33], [3.0, 6.25, 10.18], [8.26, 5.58, 3.63], [7.61, 7.05, 1.42], [2.32, 1.26, 2.27], [7.14, 4.92, 9.47], [0.26, 6.1, 5.34], [4.95, 4.1, 10.63], [8.97, 8.35, 5.93], [10.03, 3.03, 6.18], [5.32, 7.04, 0.57], [4.48, 10.22, 1.38], [3.25, 2.66, 4.85], [3.93, 5.48, 7.84], [4.82, 0.67, 3.59], [2.79, 2.96, 9.76], [4.97, 0.15, 8.2], [6.02, 0.8, 5.87], [9.61, 3.81, 8.64], [5.77, 3.59, 5.14], [5.21, 6.02, 5.8], [4.88, 9.04, 6.25], [2.76, 0.2, 6.8], [0.49, 10.72, 0.42], [0.84, 1.4, 5.02], [1.61, 6.22, 2.9], [2.5, 7.43, 4.73], [4.08, 8.59, 9.68], [2.02, 3.2, 7.3], [3.35, 9.37, 3.63], [9.84, 10.09, 7.67], [7.55, 2.43, 10.12], [5.57, 5.76, 3.02], [6.86, 9.21, 10.04], [10.45, 7.58, 1.02], [0.81, 8.73, 9.33], [10.11, 1.76, 2.66], [9.13, 0.0, 9.87], [7.16, 9.82, 7.38], [7.47, 3.75, 1.54], [9.75, 7.54, 3.34], [1.16, 4.46, 0.12], [9.27, 0.16, 5.18], [8.01, 2.6, 4.44], [3.0, 0.19, 10.05], [9.88, 4.58, 1.76], [8.58, 5.26, 6.62], [9.08, 5.93, 10.6], [0.64, 3.72, 3.89], [9.26, 9.78, 2.06], [2.48, 4.92, 5.31], [1.09, 9.15, 2.61], [5.31, 2.9, 2.49]], "Si": [[9.91, 9.67, 6.07], [10.33, 8.64, 2.28], [1.64, 6.03, 4.52], [3.84, 7.5, 0.08], [8.93, 3.78, 7.14], [5.72, 10.33, 6.84], [4.76, 9.9, 2.99]], "Ti": [[0.23, 10.51, 9.27], [6.34, 2.24, 1.05], [9.18, 6.24, 2.0], [8.21, 9.51, 8.76], [3.74, 2.12, 3.2], [9.75, 1.78, 4.53], [1.36, 3.0, 5.46], [4.86, 7.16, 7.08], [3.18, 4.28, 0.26]]}}, "density": {"method": "The volume that VASP's r²SCAN+rVV10 gave after the learned potential's quench.", "known_error": "It was 4% from the measured density (root mean square) in 45 oxide glasses and dense films.", "g_per_cm3": 5.77}, "thermal_conductivity": {"method": "Calculated by the harmonic theory of Allen and Feldman, in r²SCAN+rVV10 without spin, by our plane-wave PAW DFT code. That relaxed the cell's atoms again at its volume, to 0.003 eV/Å, and found its force constants by perturbation theory, at 500 eV and Γ. They were interpolated to 4×4×4 wavevectors, with the long-ranged forces of the Born charges. A mode's diffusivity sums its couplings to the others by the heat flux, and we gave that sum's delta function a Gaussian's standard deviation of 1.3 meV, which is four spacings of the lower half of the modes. The modes have Bose–Einstein statistics, and the structure is frozen at every temperature. Anharmonicity, the long free paths of sound waves, any electrons' heat and a film's interfaces are left out.", "known_error": "It usually reads low, and it failed its check on films. For about 55 bulk oxide glasses at room temperature, it gave a median 0.8 of the measured value, and 0.65 to 1.1 for eight in ten. About a quarter of those were measured as diffusivities, which we multiplied by our own heat capacities. For 19 oxide and nitride films the median was 0.8 too, but that range was 0.5 to 1.6, and it predicted the changes between one laboratory's films no better than assuming none. In–Zn and In–Ga–Zn oxides read 0.45 to 0.75, and no oxide of Hf or Zr could be checked. Other temperatures are nearly unchecked, and the cold values can be much lower still, as Si₃N₄'s was at 100 K.", "at_300_k_w_per_m_k": 0.753, "along_x_y_and_z_at_300_k_w_per_m_k": [0.806, 0.77, 0.685], "by_temperature_w_per_m_k": {"100 K": 0.35, "150 K": 0.496, "200 K": 0.608, "250 K": 0.691, "300 K": 0.753, "400 K": 0.835, "500 K": 0.883, "600 K": 0.912}}, "dielectric_response": {"method": "Perturbation theory in r²SCAN+rVV10 by our DFT code, on a shifted 2×2×2 mesh, with the ions' part from the harmonic modes at Γ. One soft mode can dominate that part in a cell.", "known_error": "These weren't themselves checked against measurements. In 356 oxide cells both constants were a median 2% above those of a method in VASP, whose static constant erred by about 25% against measured oxides. That one was 1.6 to 1.8 times too high for five of nine films with much La or Zr, and only 0.4 to 0.6 of the four highest measured constants, those of Nb₂O₅, SrTa₂O₆, LaLuO₃ and a bismuth borate.", "electronic_dielectric_constant": 3.87, "static_dielectric_constant": 14.6, "mean_born_charges_e": {"Al": 2.89, "Hf": 5.0, "O": -2.23, "Si": 3.68, "Ti": 4.43}}, "run_times": ["r²SCAN+rVV10 relaxation, perturbation theory with a field and Allen–Feldman sums in our DFT code (100 atoms): 585 s on 16 vCPUs (AMD EPYC)."]}